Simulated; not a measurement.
{"material": "amorphous SiO₂/largely crystalline HfO₂ with an oxide layer of 75% Ge and 25% In", "family": "dipole layers between amorphous silica and largely crystalline hafnia", "design": {"dopant": "In", "codopant": "Ge", "share": 75}, "added_cations_1e14_per_cm2": {"Ge": 5.44, "In": 1.81}, "method": "Learned potentials made this structure. NEP89 quenched the two films, and PET-MAD relaxed them, and then, with every mass set to 25 u, melted the middle of the stack at 5000 K, held it at 3200 K for 4.5 ps, cooled it to 1400 K in 9 ps and then to 100 K, and relaxed it. r²SCAN at 500 eV (PAW, Γ point, dipole correction) then relaxed it for up to 12 steps, towards 0.12 eV/Å. Atoms tagged 0 stayed where the potentials put them, and those tagged 2 moved as one body. The undoped stacks' and crystalline oxides' values were calculated beforehand in the DFT code, with the same PAW files. A threshold shift is the vacuum step of a blank, which is the same stack with a layer of HfO₂, less this stack's.", "check_against_measurements": "This method missed its check: for six elements, differences between mean shifts were 0.32 V off, where 0.25 was allowed and predicting no change gives 0.44. That supports a large change's direction, and not its size. The other quantities are unchecked. No measured shift was compared for Ge. No measured shift was compared for In.", "limits": "There is no silicon channel, gate metal or fixed charge, and the layer was put at the interface by hand. The potentials have no explicit long-range electrostatics. PET-MAD's energies favour large dipoles more than r²SCAN's do, so it probably exaggerates differences between layers. The slab's free faces can set its gap. The melt's height is fixed by an assumed volume for each oxide, which the added thickness mostly repeats.", "note": "This is one small glass. Its step scatters from glass to glass by 0.6 to 1.2 V, depending on the layer, so only the mean of many is a prediction. A state's shares are as the DFT code divides it among the atoms, and another division would give other shares.", "zero_of_the_shifts": "The blank only adds HfO₂ to HfO₂, which should shift nothing, yet its vacuum step lies 0.26 ± 0.05 V from that of the stack with no layer, for an unknown cause. So the zero of these shifts is unsure by about that much, and those from the blank were mostly more negative than the measured ones. This layer's mean shift is negative from the blank and positive from the stack with no layer, so the calculation doesn't show which way it moves a threshold.", "threshold_shift_of_all_cells_V": {"mean": -0.107, "standard_error": 0.071, "cells": 124, "mean_from_the_stack_with_no_layer": 0.168}, "r2SCAN": {"vacuum_step_hafnia_less_silica_eV": -1.653, "slab_gap_eV": 3.906, "highest_filled_state_shares": {"Si": 0.0, "O": 0.96, "Hf": 0.04, "Ge": 0.0, "In": 0.0}, "lowest_empty_state_shares": {"Si": 0.01, "O": 0.59, "Hf": 0.05, "Ge": 0.25, "In": 0.09}, "threshold_shift_V": 0.052, "largest_force_left_eV_per_angstrom": 0.108, "dopants": {"Ge": {"effective_coordination_number": 4.01, "oxygen_bond_angstrom": 1.769, "share_of_its_oxygens_on_Si": 0.2, "share_of_its_oxygens_on_Hf": 0.4}, "In": {"effective_coordination_number": 5.04, "oxygen_bond_angstrom": 2.161, "share_of_its_oxygens_on_Si": 0.0, "share_of_its_oxygens_on_Hf": 0.7}}, "Si_O_Si_bridges": 46, "oxygens_on_one_Si": 4, "O_O_bonds": 0}, "structure_from_the_learned_potentials": {"cell_angstrom": [10.5, 10.5, 29.0], "elements": "Si Si Si Si O Si O O O O O O O O Si O Si O O O O Si Si O Si O Si Si O Si O Si O O Si O O Si Si O Si O O O Si O Si O O O O O O O O Si O O O Si O O O O O O Si O O O Si O O O O Hf Hf Hf O O Hf O Hf O Hf O O Hf O O Hf Hf O O Hf Hf O O Hf Hf O O O O Hf O O Hf O Hf O O Hf O O O O O O O Hf O O O O Hf Hf O O O O O Hf Hf O O O O O O O O Hf Hf O O Ge O O O O Ge Ge O O O In O O O In O O Ge Ge Ge O", "tags": "10110101010010101001100110010000001010010001110011011111001011010101111012222222211112211112212111111122111221212121221211121121221112221212222211111111111111111111111", "positions_angstrom": [[3.79, 0.455, 11.706], [0.029, 0.477, 6.19], [5.384, 3.091, 11.931], [1.355, 0.983, 9.829], [0.359, 4.674, 5.55], [9.259, 2.362, 10.948], [9.82, 3.483, 7.572], [8.603, 1.009, 11.64], [0.684, 6.24, 7.76], [8.448, 1.863, 14.677], [0.181, 1.954, 5.538], [3.672, 9.9, 7.842], [10.383, 7.451, 10.033], [10.15, 7.222, 5.561], [4.651, 3.889, 9.44], [7.643, 7.976, 5.639], [10.338, 6.097, 9.131], [6.54, 6.491, 7.437], [8.519, 3.264, 5.27], [4.577, 10.268, 10.429], [1.574, 8.108, 12.114], [5.299, 6.483, 8.449], [2.772, 0.63, 7.24], [4.366, 4.299, 12.391], [8.407, 9.892, 11.312], [7.267, 3.893, 7.492], [9.726, 9.904, 8.71], [2.984, 4.578, 11.566], [4.418, 3.445, 7.941], [9.18, 8.419, 6.066], [9.658, 9.838, 5.39], [4.358, 3.107, 6.37], [4.987, 6.878, 5.358], [2.139, 1.494, 8.468], [0.169, 4.741, 11.743], [1.559, 10.446, 6.398], [3.718, 10.231, 13.19], [0.732, 6.16, 6.13], [6.57, 6.749, 5.849], [5.26, 8.036, 9.011], [3.713, 6.039, 6.021], [9.44, 8.628, 7.685], [3.912, 6.239, 7.625], [5.684, 3.033, 10.337], [4.14, 9.19, 9.256], [2.864, 6.106, 11.137], [8.556, 4.02, 8.447], [9.779, 0.637, 7.634], [4.567, 1.755, 12.214], [10.233, 6.22, 12.317], [2.232, 6.563, 5.628], [0.188, 1.984, 10.278], [5.34, 5.368, 9.581], [9.563, 8.944, 12.006], [8.396, 3.062, 9.751], [0.057, 7.701, 11.648], [7.074, 5.351, 5.199], [8.817, 5.601, 8.77], [9.578, 3.567, 12.017], [9.993, 3.36, 5.961], [0.393, 4.93, 10.129], [2.324, 0.793, 11.113], [3.708, 4.437, 5.673], [0.637, 10.044, 9.505], [3.584, 1.677, 6.282], [1.606, 4.211, 12.325], [7.146, 3.866, 5.867], [3.198, 3.782, 10.162], [2.902, 8.409, 9.949], [8.487, 9.91, 9.697], [2.975, 7.672, 11.39], [5.812, 2.971, 5.637], [2.558, 5.515, 18.187], [0.663, 6.679, 23.749], [7.666, 6.679, 23.741], [4.166, 0.06, 22.271], [5.915, 2.725, 23.371], [7.665, 0.062, 22.273], [5.915, 4.195, 21.979], [9.417, 6.724, 21.786], [9.414, 2.724, 23.378], [2.922, 1.463, 15.19], [6.193, 8.666, 15.885], [7.63, 2.903, 20.073], [0.739, 9.544, 18.361], [5.916, 6.723, 21.786], [9.416, 4.196, 21.987], [4.162, 9.553, 18.424], [2.428, 8.408, 18.115], [4.192, 5.585, 20.151], [7.583, 9.66, 18.5], [7.666, 5.31, 22.268], [7.661, 3.872, 23.799], [4.211, 8.084, 19.841], [0.666, 5.312, 22.274], [7.517, 4.181, 18.519], [4.09, 2.902, 20.01], [7.761, 8.051, 19.708], [4.195, 4.293, 18.532], [2.368, 1.792, 19.678], [9.783, 7.995, 17.709], [8.198, 6.906, 15.53], [2.412, 1.476, 21.789], [2.414, 9.448, 21.987], [9.377, 1.773, 19.659], [0.768, 0.352, 20.067], [5.587, 6.796, 15.487], [0.663, 0.062, 22.274], [5.917, 1.472, 21.788], [5.938, 6.935, 19.647], [2.411, 6.726, 21.79], [9.048, 5.554, 18.018], [4.165, 5.311, 22.27], [5.886, 5.529, 18.206], [4.167, 6.677, 23.744], [5.886, 8.326, 17.968], [9.414, 9.447, 21.982], [4.166, 3.87, 23.797], [4.071, 0.326, 20.09], [5.916, 9.444, 21.982], [5.865, 1.726, 19.726], [7.639, 0.391, 20.161], [7.667, 5.55, 20.144], [0.664, 1.43, 23.749], [0.664, 0.039, 16.432], [9.505, 6.831, 19.69], [2.415, 2.724, 23.374], [9.397, 0.176, 18.352], [7.664, 9.121, 23.799], [0.662, 9.122, 23.8], [0.637, 5.624, 20.096], [2.759, 2.893, 17.765], [2.374, 6.926, 19.636], [2.414, 7.975, 23.375], [4.166, 9.119, 23.798], [0.665, 3.872, 23.801], [6.822, 6.566, 13.021], [7.665, 1.429, 23.748], [5.883, 0.296, 18.326], [4.164, 1.428, 23.743], [2.415, 4.197, 21.985], [9.414, 1.475, 21.792], [5.915, 7.973, 23.371], [9.414, 7.973, 23.372], [4.482, 9.79, 16.09], [8.765, 2.69, 17.853], [4.283, 0.469, 14.722], [0.614, 2.859, 19.391], [5.843, 3.046, 18.146], [6.994, 9.142, 11.556], [0.602, 8.132, 19.872], [6.866, 5.948, 14.696], [1.884, 1.452, 16.563], [6.75, 3.148, 12.758], [4.418, 7.886, 12.105], [5.624, 1.6, 14.898], [9.329, 1.181, 16.336], [0.558, 2.597, 16.375], [6.135, 9.214, 14.01], [0.432, 5.698, 16.159], [0.905, 4.25, 17.646], [6.974, 4.273, 15.22], [2.479, 0.456, 18.057], [9.557, 6.594, 16.61], [6.962, 2.639, 14.426], [6.061, 8.146, 12.65], [7.759, 9.784, 16.484]]}, "structure_after_r2SCAN": {"cell_angstrom": [10.5, 10.5, 29.0], "elements": "Si Si Si Si O Si O O O O O O O O Si O Si O O O O Si Si O Si O Si Si O Si O Si O O Si O O Si Si O Si O O O Si O Si O O O O O O O O Si O O O Si O O O O O O Si O O O Si O O O O Hf Hf Hf O O Hf O Hf O Hf O O Hf O O Hf Hf O O Hf Hf O O Hf Hf O O O O Hf O O Hf O Hf O O Hf O O O O O O O Hf O O O O Hf Hf O O O O O Hf Hf O O O O O O O O Hf Hf O O Ge O O O O Ge Ge O O O In O O O In O O Ge Ge Ge O", "tags": "10110101010010101001100110010000001010010001110011011111001011010101111012222222211112211112212111111122111221212121221211121121221112221212222211111111111111111111111", "positions_angstrom": [[3.708, 0.48, 11.72], [0.029, 0.477, 6.19], [5.32, 3.103, 11.914], [1.32, 1.004, 9.808], [0.359, 4.674, 5.55], [9.233, 2.379, 10.941], [9.82, 3.483, 7.572], [8.578, 1.036, 11.642], [0.684, 6.24, 7.76], [8.077, 1.941, 14.75], [0.181, 1.954, 5.538], [3.672, 9.9, 7.842], [10.349, 7.467, 10.018], [10.15, 7.222, 5.561], [4.621, 3.905, 9.433], [7.643, 7.976, 5.639], [10.33, 6.107, 9.124], [6.54, 6.491, 7.437], [8.519, 3.264, 5.27], [4.498, 10.258, 10.46], [1.51, 8.133, 12.091], [5.299, 6.483, 8.449], [2.772, 0.63, 7.24], [4.294, 4.292, 12.387], [8.369, 9.926, 11.314], [7.267, 3.893, 7.492], [9.726, 9.904, 8.71], [2.934, 4.608, 11.549], [4.418, 3.445, 7.941], [9.18, 8.419, 6.066], [9.658, 9.838, 5.39], [4.358, 3.107, 6.37], [4.987, 6.878, 5.358], [2.139, 1.494, 8.468], [0.13, 4.763, 11.741], [1.559, 10.446, 6.398], [3.492, 10.338, 13.236], [0.732, 6.16, 6.13], [6.57, 6.749, 5.849], [5.237, 8.032, 9.033], [3.713, 6.039, 6.021], [9.44, 8.628, 7.685], [3.912, 6.239, 7.625], [5.635, 3.034, 10.332], [4.107, 9.182, 9.262], [2.851, 6.138, 11.135], [8.556, 4.02, 8.447], [9.779, 0.637, 7.634], [4.562, 1.736, 12.204], [10.179, 6.24, 12.306], [2.232, 6.563, 5.628], [0.144, 1.998, 10.24], [5.332, 5.37, 9.581], [9.499, 8.947, 12.003], [8.361, 3.078, 9.753], [-0.001, 7.716, 11.633], [7.074, 5.351, 5.199], [8.817, 5.601, 8.77], [9.556, 3.578, 12.01], [9.993, 3.36, 5.961], [0.385, 4.952, 10.134], [2.27, 0.858, 11.103], [3.708, 4.437, 5.673], [0.631, 10.048, 9.505], [3.584, 1.677, 6.282], [1.567, 4.25, 12.33], [7.146, 3.866, 5.867], [3.158, 3.818, 10.143], [2.845, 8.408, 9.913], [8.484, 9.92, 9.7], [2.907, 7.705, 11.37], [5.812, 2.971, 5.637], [2.084, 5.709, 18.252], [0.19, 6.927, 23.804], [7.193, 6.927, 23.797], [3.693, 0.308, 22.326], [5.442, 2.972, 23.427], [7.192, 0.31, 22.328], [5.442, 4.443, 22.034], [8.944, 6.972, 21.841], [8.941, 2.972, 23.434], [2.512, 1.572, 15.218], [5.796, 8.77, 15.909], [7.175, 3.126, 20.133], [0.298, 9.73, 18.427], [5.444, 6.971, 21.841], [8.943, 4.443, 22.043], [3.716, 9.745, 18.479], [1.983, 8.596, 18.189], [3.726, 5.814, 20.198], [7.094, 9.871, 18.551], [7.193, 5.558, 22.324], [7.188, 4.12, 23.854], [3.77, 8.308, 19.905], [0.193, 5.56, 22.33], [7.06, 4.37, 18.57], [3.623, 3.131, 20.07], [7.316, 8.259, 19.73], [3.736, 4.506, 18.585], [1.922, 1.997, 19.728], [9.435, 8.125, 17.752], [7.781, 7.064, 15.617], [1.939, 1.723, 21.844], [1.941, 9.696, 22.043], [8.917, 1.968, 19.714], [0.318, 0.577, 20.127], [5.196, 6.903, 15.441], [0.19, 0.31, 22.33], [5.444, 1.72, 21.844], [5.489, 7.138, 19.694], [1.938, 6.974, 21.846], [8.606, 5.728, 18.069], [3.692, 5.559, 22.325], [5.426, 5.734, 18.256], [3.694, 6.925, 23.8], [5.429, 8.511, 18.011], [8.941, 9.694, 22.038], [3.693, 4.118, 23.852], [3.605, 0.547, 20.144], [5.443, 9.692, 22.037], [5.398, 1.942, 19.781], [7.166, 0.617, 20.211], [7.202, 5.77, 20.191], [0.192, 1.678, 23.805], [0.248, 0.188, 16.504], [9.057, 7.036, 19.738], [1.942, 2.972, 23.43], [8.943, 0.34, 18.43], [7.191, 9.369, 23.854], [0.189, 9.37, 23.855], [0.173, 5.841, 20.156], [2.324, 3.077, 17.803], [1.918, 7.132, 19.695], [1.941, 8.222, 23.431], [3.693, 9.367, 23.854], [0.192, 4.12, 23.857], [6.648, 6.66, 13.049], [7.192, 1.677, 23.803], [5.406, 0.509, 18.376], [3.691, 1.676, 23.799], [1.942, 4.445, 22.041], [8.942, 1.723, 21.847], [5.443, 8.221, 23.427], [8.941, 8.221, 23.427], [4.121, 9.943, 16.092], [8.299, 2.85, 17.907], [3.922, 0.64, 14.763], [0.156, 3.061, 19.422], [5.385, 3.247, 18.21], [6.936, 9.231, 11.595], [0.138, 8.352, 19.953], [6.527, 6.072, 14.72], [1.471, 1.605, 16.596], [6.652, 3.222, 12.787], [4.313, 8.009, 12.113], [5.215, 1.826, 14.943], [8.934, 1.319, 16.418], [0.142, 2.742, 16.412], [5.947, 9.31, 14.038], [-0.022, 5.79, 16.162], [0.465, 4.403, 17.673], [6.639, 4.406, 15.26], [2.048, 0.645, 18.112], [9.16, 6.74, 16.661], [6.628, 2.77, 14.479], [5.952, 8.263, 12.665], [7.33, 9.904, 16.564]]}, "run_times": ["melt and quench of 2 cells with the learned potential PET-MAD, 64 runs (167 atoms): 2,345 to 8,513 s each on 4 vCPUs (AMD EPYC, Intel Xeon).", "r²SCAN relaxation, 126 runs (167 atoms): 116 to 744 s each on 16 vCPUs (AMD EPYC, Intel Xeon).", "HSE06 single point, 4 runs (167 atoms): 436 to 985 s each on 16 vCPUs (AMD EPYC, Intel Xeon).", "r²SCAN relaxation (167 atoms): 988 s on 16 vCPUs (Intel Xeon)."]}